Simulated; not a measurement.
{"formula": "Rb7Au4H", "space_group": "C2/m", "property": "Bader charges", "method": {"name": "r²SCAN, with Bader's analysis of the density", "program": "our DFT code", "known_error": "In our tests on over 100 crystals, our DFT code's and VASP's mean charges of an element differed by 0.01 e in the median, and by about 0.3 e at most, in perchlorates, where our DFT code's match a calculation with all the electrons."}, "notes": ["Sites are numbered by element in the order of the structure's list, and are given only where an element's atoms differ by 0.05 e or more.", "A Bader charge is not an oxidation state: in a salt it's usually smaller, and in an alloy it also counts how the atoms share the space.", "Our own script averages the atoms' charges, and gives any maximum of the density on a bond between two like atoms of a non-metal or metalloid to those atoms.", "Electrons between the atoms, as in an electride, count as an atom's unless the density has a maximum there.", "The values leave out spin–orbit coupling."], "structure": {"cell": {"a": 21.745, "b": 5.246, "c": 8.691, "beta": 107.31}, "sites": [["Rb", "2a", 0, 0, 0], ["Rb", "4i", 0.2164, 0, 0.6634], ["Rb", "4i", 0.3755, 0, 0.0668], ["Rb", "4i", 0.435, 0, 0.6356], ["Au", "4i", 0.0524, 0, 0.6421], ["Au", "4i", 0.1679, 0, 0.2447], ["H", "2b", 0, 0.5, 0]], "relaxed_in": "r²SCAN", "starting_structure": "a calculated one from the Alexandria database"}, "values": {"mean_charges_e": {"Rb": 0.7, "Au": -1.04, "H": -0.76}, "charges_of_unlike_sites_e": {"Rb1": 0.74, "Rb2": 0.68, "Rb3": 0.7, "Rb4": 0.72, "Au1": -0.97, "Au2": -1.11}, "mean_basin_volumes_Å3": {"Rb": 34.0, "Au": 54.6, "H": 16.9}}, "ground_state": {"method": "r²SCAN", "program": "our DFT code", "energy_above_hull_meV_per_atom": 34, "magnetic_order": "none"}, "run_times": {"this_property": ["Our DFT code, r²SCAN single point with Bader charges (12 atoms, 200 k-points): 27 s on 16 vCPUs (Intel Xeon)."]}}